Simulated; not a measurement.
{"formula": "C16H20MnN10O4S2", "space_group": "P-1", "property": "Bader charges", "method": {"name": "r²SCAN+rVV10, with Bader's analysis of the density", "program": "our DFT code", "known_error": "In our tests on over 100 crystals, our DFT code's and VASP's mean charges of an element differed by 0.01 e in the median, and by about 0.3 e at most, in perchlorates, where our DFT code's match a calculation with all the electrons."}, "notes": ["Sites are numbered by element in the order of the structure's list, and are given only where an element's atoms differ by 0.05 e or more.", "A Bader charge is not an oxidation state: in a salt it's usually smaller, and in an alloy it also counts how the atoms share the space.", "Our own script averages the atoms' charges, and gives any maximum of the density on a bond between two like atoms of a non-metal or metalloid to those atoms.", "The remaining notes are on the crystal's structure and ground state.", "Without a U, the gap in r²SCAN+rVV10 of a compound with moments on an open d shell can be several times too narrow.", "r²SCAN+rVV10 can choose the wrong magnetic order, or give one to a crystal that really has none."], "caution": "The crystal's structure or ground state is in some doubt; see the notes after the results.", "structure": {"cell": {"a": 6.493, "b": 9.223, "c": 10.156, "alpha": 66.63, "beta": 79.55, "gamma": 73.78}, "sites": [["Mn", "1a", 0, 0, 0], ["C", "2i", 0.0691, 0.2109, 0.3404], ["C", "2i", 0.111, 0.7107, 0.302], ["C", "2i", 0.2, 0.621, 0.4329], ["C", "2i", 0.2738, 0.2808, 0.9251], ["C", "2i", 0.317, 0.8961, 0.245], ["C", "2i", 0.3501, 0.6743, 0.4717], ["C", "2i", 0.4153, 0.8134, 0.3743], ["C", "2i", 0.4215, 0.1249, 0.5979], ["O", "2i", 0.0744, 0.847, 0.6737], ["O", "2i", 0.2464, 0.848, 0.8946], ["N", "2i", 0.1197, 0.3476, 0.2445], ["N", "2i", 0.1653, 0.8483, 0.2099], ["N", "2i", 0.1809, 0.1333, 0.4603], ["N", "2i", 0.1978, 0.1712, 0.9454], ["N", "2i", 0.3306, 0.1983, 0.479], ["H", "2i", -0.0094, 0.674, 0.2687], ["H", "2i", 0.0435, 0.4045, 0.1533], ["H", "2i", 0.1406, 0.0296, 0.5375], ["H", "2i", 0.1526, 0.5102, 0.5039], ["H", "2i", 0.1894, 0.8184, 0.8278], ["H", "2i", 0.2484, 0.3814, 0.2557], ["H", "2i", 0.3417, 0.7515, 0.955], ["H", "2i", 0.3622, 1.0053, 0.1669], ["H", "2i", 0.3798, 0.016, 0.6813], ["H", "2i", 0.4163, 0.6101, 0.5754], ["S", "2i", 0.377, 0.4328, 0.8989]], "relaxed_in": "r²SCAN+rVV10", "starting_structure": "a measured one from the Crystallography Open Database"}, "values": {"mean_charges_e": {"Mn": 1.58, "C": 0.53, "O": -1.27, "N": -1.16, "H": 0.32, "S": 0.13}, "charges_of_unlike_sites_e": {"C1": 2.03, "C2": 0.52, "C3": -0.02, "C4": 0.52, "C5": 0.55, "C6": -0.02, "C7": 0.01, "C8": 0.65, "N1": -1.3, "N2": -1.36, "N3": -0.88, "N4": -1.46, "N5": -0.8, "H1": 0.09, "H2": 0.47, "H3": 0.51, "H4": 0.07, "H5": 0.64, "H6": 0.47, "H7": 0.6, "H8": 0.1, "H9": 0.11, "H10": 0.11}, "mean_basin_volumes_Å3": {"Mn": 10.4, "C": 9.1, "O": 17.6, "N": 15.2, "H": 4.4, "S": 32.0}}, "ground_state": {"method": "r²SCAN+rVV10", "program": "our DFT code", "energy_above_hull_meV_per_atom": 193, "magnetic_order": "ferromagnetic", "kind_of_order_is_decided_in_this_method": false}, "notes_on_the_results": {"notes": ["The remaining notes are on the crystal's structure and ground state.", "Its volume ends 7% smaller than in the measured structure from which it began. The calculation leaves out thermal and zero-point expansion.", "The magnetic order is undecided, since the lowest states are too close to rank with confidence."]}, "run_times": {"this_property": ["Our DFT code, r²SCAN+rVV10 single point with Bader charges (53 atoms, 72 k-points, spin-polarised): 94 s on 16 vCPUs (AMD EPYC)."]}}